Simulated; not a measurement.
{"formula": "Hf4NiAs", "space_group": "I422", "property": "plasma frequency and Fermi velocity", "method": {"name": "r²SCAN", "program": "The DFT code and BoltzTraP2 26.3.1", "known_error": "In our tests on 28 metals, its plasma frequencies missed the measured ones by 13% in the median and were mostly too high, most of all in the magnets Fe and FeSn, at 1.7 and 2.6 times the measured."}, "notes": ["BoltzTraP2 interpolated the bands from 180 irreducible k-points. The sums over the Fermi surface are at 300 K, without spin–orbit coupling. The plasma frequency is Drude's, unscreened. All electrons are taken to have one mean free path λ, which isn't calculated. Correlations that make electrons heavier are left out."], "values": {"plasma_frequency_eV": 2.91, "rms_fermi_velocity_1e5_m_per_s": 2.36, "resistivity_times_mean_free_path_1e-16_ohm_m2": 15.3, "lowest_plasma_frequency_eV": 2.6, "highest_plasma_frequency_eV": 3.46, "resistivity_times_mean_free_path_along_best_axis_1e-16_ohm_m2": 12.6, "resistivity_times_mean_free_path_along_worst_axis_1e-16_ohm_m2": 17.1}, "structure": {"cell": {"a": 6.431, "c": 5.341}, "sites": [["Hf", "8j", 0.1597, 0.6597, 0.25], ["Ni", "2a", 0, 0, 0], ["As", "2b", 0, 0, 0.5]], "relaxed_in": "r²SCAN", "starting_structure": "a calculated one from the Alexandria database"}, "ground_state": {"method": "r²SCAN", "program": "dft", "energy_above_hull_meV_per_atom": 31, "magnetic_order": "none"}, "notes_on_the_results": {"notes": ["The plasma frequency is 2.60 eV in the ab plane and 3.46 along c, with a root mean square of 2.91. On their own k-mesh, these sums have 1.08 states per eV and atom at the Fermi level.", "The resistivity times λ is 17.1 × 10⁻¹⁶ Ω m² in the ab plane and 12.6 along c, with a harmonic mean of 15.3."]}, "run_times": {"this_property": ["r²SCAN single point with band energies, 3 runs (6 atoms, 360 k-points): from 17 s (bands at 75 k-points) to 49 s (bands at 320 k-points) on 4 vCPUs (AMD EPYC), summing to 94 s.", "BoltzTraP2, band interpolation and Boltzmann transport, 2 runs (6 atoms, 6 bands): 5 s (75 irreducible k-points) and 5 s (180 irreducible k-points) on 4 vCPUs (AMD EPYC).", "Together these used 6.9 vCPU-minutes."]}}